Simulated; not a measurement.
{"material": "Pnma NiGe(101) on Pm-3m RuAl(110)", "family": "joints between two conductors", "design": {"substrate": "RuAl", "film": "NiGe", "fit": 1}, "method": "One abrupt interface between two stoichiometric slabs in vacuum, at 0 K, with the film strained to the substrate. Indices are on the axes of each space group's standard setting. Each crystal was relaxed beforehand in r²SCAN+rVV10 in VASP. The learned potential PET-MAD ranked its faces and endings, and with D3 chose the arrangement, and but for magnetic metals and some other magnets set the film's thinning and inner displacements and each slab's far face, which DFT holds as they are. r²SCAN+rVV10 in our DFT code (PAW, 480 eV, dipole correction) relaxed up to 6 Å on each side of the interface, and the same atoms of each slab alone, for up to three pairs of endings. The values are those of the pair with the highest work of separation less the cost of its two cuts, which is the potential's less what the bare slabs gain in DFT.", "check_against_measurements": {"summary": "The works were compared with published values for 30 pairs. The 6 pairs of solid elements, whose values rest on estimated surface energies, were 0.27 J/m² off (root mean square), but the 24 of a metal on a carbide, nitride or boride, mostly measured as liquid drops and then raised by 28% (the median by which the solid metals' calculated surface energies exceed their liquids' measured surface tensions), were 1.3 J/m² too high on average, and their differences hardly beat predicting none (1.15 against 1.26 J/m²). The work functions of 41 faces, nearly all of elements, were 0.31 eV off, and 0.11 eV too low on average. Works between other compounds, and the distance, are unchecked. About a fifth of the library was added after this comparison: most of its magnets, ordered alloys and semimetals, every crystal of over 24 atoms, and those with Pr, Nd or a noble gas.", "properties": {"work of separation": {"bar": "missed, with an error in a change of 1.18 J/m², against a bar of 0.45 and 1.44 for predicting no change", "least_change_taken_as_resolved": "1.45 J/m²"}, "contact potential": {"bar": "missed, with an error in a change of 0.41 eV, against a bar of 0.30 and 0.82 for predicting no change", "least_change_taken_as_resolved": "0.45 eV"}}}, "warnings": ["Nothing tests how far the two crystals would react in time, or whether this interface could be grown. Other faces, endings or oxygen contents can give very different values."], "caution": "Some of these results are doubtful; see the notes after them.", "substrate": {"formula": "RuAl", "space_group": "Pm-3m", "lattice_lengths_A": [2.979, 2.979, 2.979], "face": "(110)", "cells_in_the_ending": 1, "outer_planes_before_relaxing": "RuAl, RuAl at 2.1 Å", "on_the_relaxed_bare_face": "each element's outermost atom lies at a depth of 0.0 Å for Ru and 0.0 Å for Al", "bare_work_function_eV": 4.82}, "film": {"formula": "NiGe", "space_group": "Pnma", "lattice_lengths_A": [5.315, 3.426, 5.777], "face": "(101)", "cells_in_the_ending": 1, "outer_planes_before_relaxing": "Ge, Ni₂Ge at 0.8 Å, Ni₂Ge at 2.3 Å", "on_the_relaxed_bare_face": "each element's outermost atom lies at a depth of 0.0 Å for Ge and 0.7 Å for Ni", "note": "The lattice lengths are the unstrained crystal's, and the bare levels the strained film's.", "bare_work_function_eV": 4.78}, "fit": "4 cells of NiGe(101) on 9 of RuAl(110), with [11-1] along [001], in 112.9 Å² and 204 atoms; the film is strained by +4.6% and +0.4% in the plane and −1.2% along its normal", "values": {"work_of_separation_J_per_m2": 3.63, "shortest_distance_across_A": 2.36, "contact_potential_eV": -0.04}, "standard_errors": {"work_of_separation_J_per_m2": 0.02, "contact_potential_eV": 0.03, "shortest_distance_across_A": 0.01}, "definitions": {"work_of_separation_J_per_m2": "The energy to part the interface into two relaxed slabs, with the film still strained.", "shortest_distance_across_A": "The shortest distance between an atom of the substrate and one of the film.", "contact_potential_eV": "The film's work function less the substrate's, on the bare faces that join.", "standard_errors": "Rough allowances for tied endings, a field in a slab, charge in r²SCAN's bands or a semimetal's gap on the k-mesh. They aren't statistical, and leave out the method's own error."}, "search": ["the learned potential PET-MAD, with D3's dispersion, relaxed 32 placings of 2 pairs of endings, and has a work of separation of 3.85 J/m² for this one", "RuAl ends, before relaxing and in one cell of its face, in RuAl, RuAl at 2.1 Å", "NiGe ends, before relaxing and in one cell of its face, in Ge, Ni₂Ge at 0.8 Å, Ni₂Ge at 2.3 Å"], "other_endings": ["in the same DFT with NiGe ending in Ni₂Ge, Ge at 0.8 Å, Ge at 1.6 Å, Ni₂Ge at 2.4 Å, which ranks 0.03 J/m² behind: contact potential −0.11 eV and work of separation 3.66 J/m², with a bare work function of 4.71 eV for NiGe and Ni–Al nearest across (its joined cell's furthest atom, of Ni, moved 1.69 Å; less sure, for a rearranged joined cell)", "another pair of endings ties with the first, in this ranking or in the potential's alone, so its values could have come first"], "bonding": "shortest distance across 2.36 Å (Ge–Ru, the film's atom first); contacts within 1.17 times their covalent radii and 0.7 Å of both atoms' shortest: Ge–Ru 14.2 per nm² at 2.36–2.99 Å, Ge–Al 7.1 per nm² at 2.47–2.78 Å, Ni–Al 8.9 per nm² at 2.55–2.82 Å, Ni–Ru 11.5 per nm² at 2.57–3.00 Å", "structure": {"cell_A": [[-8.936, 0.0, 0.0], [-2.979, -12.637, 0.0], [0.0, 0.0, 35.84]], "symbols": "Ru Al Ru Al Ru Al Ru Al Ru Al Ru Al Ru Al Ru Al Ru Al Ru Al Ru Al Ru Al Ru Al Ru Al Ru Al Ru Al Ru Al Ru Al Ru Al Ru Al Ru Al Ru Al Ru Al Ru Al Ru Al Ru Al Ru Al Ru Al Ru Al Ru Al Ru Al Ru Al Ru Al Ru Al Ru Al Ru Al Ru Al Ru Al Ru Al Ru Al Ru Al Ru Al Ru Al Ru Al Ru Al Ru Al Ru Al Ru Al Ru Al Ru Al Ru Al Ru Al Ru Al Ru Al Ge Ge Ni Ni Ni Ni Ge Ge Ge Ge Ni Ni Ni Ni Ge Ge Ge Ge Ni Ni Ni Ni Ge Ge Ge Ge Ni Ni Ni Ni Ge Ge Ge Ge Ni Ni Ni Ni Ge Ge Ge Ge Ni Ni Ni Ni Ge Ge Ge Ge Ni Ni Ni Ni Ge Ge Ge Ge Ni Ni Ni Ni Ge Ge Ge Ge Ni Ni Ni Ni Ge Ge Ge Ge Ni Ni Ni Ni Ge Ge Ge Ge Ni Ni Ni Ni Ge Ge Ge Ge Ni Ni Ni Ni Ge Ge", "substrate_atoms": 108, "positions_from_the_learned_potential_A": [[-8.93, -6.32, 6.56], [-7.44, -8.43, 6.59], [-8.93, -8.43, 8.67], [-7.44, -6.32, 8.63], [-8.93, -6.32, 10.74], [-7.45, -8.43, 10.75], [-8.93, -8.43, 12.85], [-7.45, -6.32, 12.84], [-8.92, -6.31, 14.97], [-7.46, -8.42, 14.98], [-8.88, -8.38, 17.31], [-7.34, -6.31, 16.92], [-8.93, -2.11, 6.56], [-7.44, -4.22, 6.59], [-8.93, -4.22, 8.67], [-7.44, -2.11, 8.63], [-8.93, -2.11, 10.74], [-7.45, -4.21, 10.75], [-8.93, -4.21, 12.85], [-7.44, -2.11, 12.83], [-8.98, -2.09, 14.89], [-7.45, -4.21, 14.95], [-8.89, -4.22, 17.23], [-7.6, -2.08, 16.82], [-5.95, -6.32, 6.56], [-4.46, -8.43, 6.59], [-5.96, -8.43, 8.67], [-4.47, -6.32, 8.63], [-5.96, -6.32, 10.74], [-4.47, -8.43, 10.75], [-5.96, -8.42, 12.85], [-4.45, -6.32, 12.82], [-5.93, -6.32, 14.91], [-4.46, -8.43, 14.93], [-5.92, -8.47, 17.15], [-4.45, -6.35, 16.89], [-5.95, -2.11, 6.56], [-4.46, -4.22, 6.59], [-5.96, -4.22, 8.67], [-4.47, -2.11, 8.63], [-5.96, -2.11, 10.74], [-4.47, -4.21, 10.75], [-5.95, -4.22, 12.84], [-4.48, -2.11, 12.83], [-5.96, -2.11, 14.94], [-4.46, -4.21, 14.95], [-5.94, -4.18, 17.17], [-4.37, -2.13, 16.94], [-8.93, -10.53, 6.56], [-4.46, -0.0, 6.59], [-5.96, -0.0, 8.67], [-7.44, -10.54, 8.63], [-8.93, -10.53, 10.74], [-4.47, -0.0, 10.75], [-8.95, -12.63, 12.84], [-7.45, -10.53, 12.84], [-8.95, -10.54, 14.94], [-4.5, -0.01, 14.9], [-5.98, -0.07, 17.21], [-7.52, -10.58, 16.94], [-2.98, -6.32, 6.56], [-10.42, -8.43, 6.59], [-2.98, -8.43, 8.67], [-10.42, -6.32, 8.63], [-2.98, -6.32, 10.74], [-10.42, -8.43, 10.75], [-2.97, -8.43, 12.84], [-10.41, -6.32, 12.84], [-2.95, -6.32, 14.92], [-10.37, -8.42, 14.95], [-2.9, -8.44, 17.02], [-1.5, -6.32, 17.01], [-2.98, -2.11, 6.56], [-1.49, -4.22, 6.59], [-2.98, -4.22, 8.67], [-1.49, -2.11, 8.63], [-2.98, -2.11, 10.74], [-1.49, -4.21, 10.75], [-2.98, -4.22, 12.84], [-1.5, -2.11, 12.8], [-2.98, -2.12, 14.9], [-1.46, -4.23, 14.95], [-2.92, -4.22, 17.13], [-1.5, -2.08, 16.93], [-5.95, -10.53, 6.56], [-1.49, -0.0, 6.59], [-2.98, -0.0, 8.67], [-4.47, -10.54, 8.63], [-5.96, -10.53, 10.74], [-1.49, -0.0, 10.75], [-5.97, -12.63, 12.83], [-4.47, -10.53, 12.84], [-5.97, -10.52, 14.94], [-4.5, -12.61, 14.92], [-3.08, -0.01, 17.03], [-4.48, -10.51, 16.98], [-2.98, -10.53, 6.56], [-7.44, -0.0, 6.59], [-8.93, -0.0, 8.67], [-10.42, -10.54, 8.63], [-2.98, -10.53, 10.74], [-7.45, -0.0, 10.75], [-2.98, -12.64, 12.85], [-10.43, -10.53, 12.83], [-2.97, -10.54, 14.94], [-10.43, -12.63, 14.98], [-3.13, -12.58, 17.18], [-10.39, -10.5, 17.0], [-7.82, -0.73, 29.28], [-7.7, -11.98, 28.66], [-5.54, -1.61, 28.58], [-1.02, -1.58, 28.38], [-3.35, -0.65, 27.12], [-7.78, -0.6, 26.96], [-8.6, -2.88, 27.01], [-5.59, -1.55, 26.3], [-7.29, -11.81, 25.49], [-8.77, -1.02, 24.79], [-9.56, -3.28, 24.76], [-6.58, -0.09, 24.69], [-7.63, -2.36, 23.21], [-7.52, -11.79, 23.17], [-5.39, -1.45, 23.16], [-0.92, -3.27, 22.48], [-8.7, -0.99, 21.45], [-8.44, -12.16, 20.98], [-6.49, -1.76, 21.03], [-1.93, -1.74, 20.79], [-4.35, -0.74, 19.27], [-8.63, -1.97, 19.14], [-1.46, -3.65, 19.12], [-6.17, -2.27, 18.82], [-6.33, -3.89, 29.28], [-3.23, -2.5, 28.66], [-4.05, -4.77, 28.58], [-8.47, -4.74, 28.38], [-1.86, -3.81, 27.12], [-6.3, -3.76, 26.96], [-7.11, -6.03, 27.01], [-4.1, -4.71, 26.3], [-2.82, -2.34, 25.49], [-7.28, -4.18, 24.79], [-8.07, -6.44, 24.76], [-5.09, -3.25, 24.69], [-6.14, -5.59, 23.21], [-3.11, -2.35, 23.16], [-3.95, -4.67, 23.11], [-8.35, -6.5, 22.48], [-7.18, -4.06, 21.63], [-4.23, -2.44, 20.92], [-5.1, -4.93, 21.03], [-9.29, -5.0, 20.91], [-2.7, -4.13, 21.11], [-7.38, -4.35, 19.36], [-8.58, -6.46, 19.15], [-4.33, -4.72, 18.96], [-4.84, -7.05, 29.28], [-1.74, -5.66, 28.66], [-2.56, -7.93, 28.58], [-6.98, -7.89, 28.38], [-9.31, -6.97, 27.12], [-4.81, -6.92, 26.96], [-5.62, -9.19, 27.01], [-2.61, -7.87, 26.3], [-1.33, -5.5, 25.49], [-5.79, -7.34, 24.79], [-6.58, -9.6, 24.76], [-3.6, -6.41, 24.69], [-4.65, -8.73, 23.11], [-1.6, -5.55, 23.16], [-2.41, -7.82, 23.15], [-6.79, -9.63, 22.39], [-5.6, -7.23, 21.41], [-2.3, -6.33, 20.86], [-3.32, -8.38, 21.01], [-7.86, -8.13, 20.81], [-10.53, -7.86, 19.21], [-6.01, -6.52, 19.11], [-6.87, -9.47, 19.18], [-4.26, -8.21, 18.94], [-3.36, -10.2, 29.28], [-9.19, -8.82, 28.66], [-10.01, -11.09, 28.58], [-5.49, -11.05, 28.38], [-7.82, -10.13, 27.12], [-3.32, -10.08, 26.96], [-4.13, -12.35, 27.01], [-10.06, -11.03, 26.3], [-8.78, -8.65, 25.49], [-4.3, -10.5, 24.79], [-2.11, -0.12, 24.76], [-11.05, -9.57, 24.69], [-3.15, -11.88, 23.16], [-9.0, -8.72, 23.16], [-9.84, -10.96, 23.19], [-2.4, -0.12, 22.47], [-4.08, -10.56, 21.28], [-9.95, -9.25, 20.97], [-10.71, -11.46, 21.08], [-6.25, -11.36, 20.73], [-8.97, -10.55, 19.19], [-2.8, -10.2, 19.12], [-1.91, -0.09, 19.09], [-10.58, -12.36, 19.0]], "relaxed_positions_A": [[-8.93, -6.32, 6.56], [-7.44, -8.43, 6.59], [-8.93, -8.43, 8.67], [-7.44, -6.32, 8.63], [-8.93, -6.32, 10.74], [-7.45, -8.43, 10.75], [-8.93, -8.43, 12.86], [-7.46, -6.32, 12.84], [-8.92, -6.31, 14.98], [-7.46, -8.42, 15.0], [-8.89, -8.38, 17.29], [-7.34, -6.31, 16.91], [-8.93, -2.11, 6.56], [-7.44, -4.22, 6.59], [-8.93, -4.22, 8.67], [-7.44, -2.11, 8.63], [-8.93, -2.11, 10.74], [-7.45, -4.21, 10.75], [-8.93, -4.21, 12.86], [-7.43, -2.1, 12.84], [-8.97, -2.1, 14.89], [-7.44, -4.21, 14.99], [-8.89, -4.24, 17.27], [-7.6, -2.08, 16.84], [-5.95, -6.32, 6.56], [-4.46, -8.43, 6.59], [-5.96, -8.43, 8.67], [-4.47, -6.32, 8.63], [-5.96, -6.32, 10.74], [-4.47, -8.43, 10.75], [-5.96, -8.42, 12.86], [-4.45, -6.32, 12.83], [-5.93, -6.32, 14.91], [-4.46, -8.43, 14.96], [-5.94, -8.46, 17.17], [-4.44, -6.35, 16.91], [-5.95, -2.11, 6.56], [-4.46, -4.22, 6.59], [-5.96, -4.22, 8.67], [-4.47, -2.11, 8.63], [-5.96, -2.11, 10.74], [-4.47, -4.21, 10.75], [-5.96, -4.22, 12.86], [-4.48, -2.11, 12.84], [-5.96, -2.11, 14.97], [-4.46, -4.21, 14.98], [-5.94, -4.17, 17.19], [-4.36, -2.13, 16.96], [-8.93, -10.53, 6.56], [-4.46, -0.0, 6.59], [-5.96, -0.0, 8.67], [-7.44, -10.54, 8.63], [-8.93, -10.53, 10.74], [-4.47, -0.0, 10.75], [-8.95, -12.63, 12.85], [-7.44, -10.53, 12.84], [-8.95, -10.54, 14.95], [-4.5, -0.01, 14.92], [-5.96, -0.07, 17.23], [-7.52, -10.56, 16.95], [-2.98, -6.32, 6.56], [-10.42, -8.43, 6.59], [-2.98, -8.43, 8.67], [-10.42, -6.32, 8.63], [-2.98, -6.32, 10.74], [-10.42, -8.43, 10.75], [-2.97, -8.42, 12.85], [-10.4, -6.32, 12.84], [-2.95, -6.33, 14.92], [-10.37, -8.42, 14.97], [-2.9, -8.45, 17.06], [-1.51, -6.33, 17.02], [-2.98, -2.11, 6.56], [-1.49, -4.22, 6.59], [-2.98, -4.22, 8.67], [-1.49, -2.11, 8.63], [-2.98, -2.11, 10.74], [-1.49, -4.21, 10.75], [-2.97, -4.21, 12.86], [-1.5, -2.11, 12.81], [-2.97, -2.11, 14.91], [-1.46, -4.23, 14.98], [-2.91, -4.22, 17.15], [-1.49, -2.08, 16.95], [-5.95, -10.53, 6.56], [-1.49, -0.0, 6.59], [-2.98, -0.0, 8.67], [-4.47, -10.54, 8.63], [-5.96, -10.53, 10.74], [-1.49, -0.0, 10.75], [-5.96, -12.64, 12.84], [-4.47, -10.53, 12.85], [-5.97, -10.53, 14.95], [-4.49, -12.61, 14.95], [-3.08, 0.01, 17.05], [-4.48, -10.5, 16.99], [-2.98, -10.53, 6.56], [-7.44, -0.0, 6.59], [-8.93, -0.0, 8.67], [-10.42, -10.54, 8.63], [-2.98, -10.53, 10.74], [-7.45, -0.0, 10.75], [-2.98, -12.64, 12.86], [-10.43, -10.53, 12.84], [-2.97, -10.53, 14.95], [-10.43, -12.63, 15.0], [-3.1, -12.57, 17.19], [-10.38, -10.5, 17.01], [-7.92, -0.76, 29.31], [-7.79, -12.01, 28.69], [-5.64, -1.65, 28.62], [-1.12, -1.61, 28.42], [-3.45, -0.69, 27.15], [-7.88, -0.64, 27.0], [-8.69, -2.91, 27.04], [-5.69, -1.59, 26.34], [-7.39, -11.85, 25.52], [-8.87, -1.05, 24.83], [-9.66, -3.32, 24.79], [-6.68, -0.13, 24.72], [-7.62, -2.35, 23.29], [-7.52, -11.81, 23.23], [-5.4, -1.46, 23.18], [-0.89, -3.28, 22.5], [-8.67, -1.0, 21.52], [-8.42, -12.19, 21.0], [-6.49, -1.83, 21.05], [-1.92, -1.75, 20.81], [-4.28, -0.72, 19.27], [-8.67, -1.93, 19.15], [-1.46, -3.67, 19.16], [-6.17, -2.24, 18.84], [-6.43, -3.92, 29.31], [-3.33, -2.54, 28.69], [-4.15, -4.81, 28.62], [-8.57, -4.77, 28.42], [-1.96, -3.85, 27.15], [-6.39, -3.8, 27.0], [-7.2, -6.07, 27.04], [-4.2, -4.75, 26.34], [-2.92, -2.37, 25.52], [-7.38, -4.21, 24.83], [-8.17, -6.48, 24.79], [-5.19, -3.29, 24.72], [-6.13, -5.59, 23.25], [-3.1, -2.37, 23.21], [-3.96, -4.67, 23.14], [-8.34, -6.5, 22.5], [-7.23, -4.06, 21.7], [-4.21, -2.41, 20.96], [-5.15, -4.87, 21.03], [-9.3, -5.01, 20.93], [-2.71, -4.14, 21.17], [-7.39, -4.29, 19.4], [-8.57, -6.44, 19.15], [-4.31, -4.73, 18.98], [-4.94, -7.08, 29.31], [-1.84, -5.7, 28.69], [-2.66, -7.96, 28.62], [-7.08, -7.93, 28.42], [-9.41, -7.01, 27.15], [-4.9, -6.96, 27.0], [-5.72, -9.23, 27.04], [-2.71, -7.91, 26.34], [-1.43, -5.53, 25.52], [-5.89, -7.37, 24.83], [-6.68, -9.64, 24.79], [-3.7, -6.45, 24.72], [-4.65, -8.73, 23.16], [-1.62, -5.56, 23.22], [-2.43, -7.81, 23.17], [-6.78, -9.65, 22.41], [-5.6, -7.2, 21.43], [-2.27, -6.34, 20.87], [-3.32, -8.37, 21.0], [-7.87, -8.16, 20.86], [-10.5, -7.89, 19.23], [-6.04, -6.47, 19.11], [-6.87, -9.47, 19.2], [-4.3, -8.22, 18.96], [-3.45, -10.24, 29.31], [-9.28, -8.85, 28.69], [-10.11, -11.12, 28.62], [-5.59, -11.09, 28.42], [-7.92, -10.17, 27.15], [-3.41, -10.12, 27.0], [-4.23, -12.39, 27.04], [-10.15, -11.07, 26.34], [-8.88, -8.69, 25.52], [-4.4, -10.53, 24.83], [-2.21, -0.16, 24.79], [-11.14, -9.61, 24.72], [-3.14, -11.88, 23.21], [-9.01, -8.71, 23.22], [-9.84, -10.96, 23.23], [-2.37, -0.13, 22.5], [-4.07, -10.55, 21.36], [-9.97, -9.25, 21.04], [-10.69, -11.47, 21.1], [-6.22, -11.39, 20.76], [-8.98, -10.51, 19.21], [-2.83, -10.21, 19.16], [-1.84, -0.13, 19.08], [-10.58, -12.36, 19.03]], "largest_force_eV_per_A": 0.021}, "notes_on_the_results": {"warnings": ["The joined cell has rearranged, moving an atom of Ni in NiGe by 1.8 Å, and another search could end elsewhere.", "Alone, the slab of NiGe has rearranged, moving an atom of Ni by 1.8 Å, much as in the joined cell. Its bare levels are that slab's, and the work is measured against it."]}, "run_times": ["structure search with the learned potential PET-MAD and D3 (204 atoms): 321 s on 16 vCPUs (Intel Xeon).", "r²SCAN+rVV10 relaxation of a slab in our DFT code, 5 runs (96 to 204 atoms): 177 to 1,618 s each on 16 vCPUs (Intel Xeon).", "r²SCAN+rVV10 single point of a slab in our DFT code, 2 runs (204 atoms): 323 to 454 s each on 60 vCPUs (AMD EPYC, Intel Xeon).", "r²SCAN+rVV10 single point of a slab in our DFT code, 3 runs (96 to 108 atoms): 155 to 382 s each on 16 vCPUs (Intel Xeon)."]}